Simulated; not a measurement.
{"formula": "La6Mg23Sb", "space_group": "Fm-3m", "property": "relaxed structure and formation energy", "method": {"name": "r²SCAN", "program": "dft", "known_error": "On alloys and other crystals with few anions or none in our tests, it missed measured formation enthalpies by 0.05 eV per atom and volumes by 1.5% on average. Its competing phases and elements may have used one too. Put on one zero, their energies agreed within 0.13 meV per atom in nine of ten, but about one magnetic run in fifty ended in another state."}, "notes": ["A learned potential took the relaxation's first steps, and DFT finished it. No distortion of lower symmetry was looked for, except any that an order of spins or orbitals brings, so the crystal may be unstable against one.", "The values with spin–orbit coupling rest on a further run, with no atom moved. All the others leave it out.", "The hull is built from a list of measured and predicted phases of these elements, in the same method. Most of those were relaxed by a learned potential and then loosely by DFT, which in a few left the potential's cell as it was.", "The states at the Fermi level are averaged over about 0.1 eV.", "A label such as Mg1 counts that element's sites, in the structure's order.", "The formation energy is relative to double hcp La, hcp Mg and rhombohedral Sb.", "Our list of phases has no other structure of this formula, so none was compared."], "values": {"formation_energy_eV_per_atom": -0.224, "energy_above_hull_meV_per_atom": 0, "cohesive_energy_eV_per_atom": 2.41, "band_gap_eV": 0.0, "states_at_fermi_level_per_eV_per_atom": 0.63, "unenhanced_sommerfeld_coefficient_mJ_per_K2_per_mol_of_atoms": 1.49, "density_g_per_cm3": 3.16, "volume_Å3_per_atom": 26.54, "magnetic_order": "none", "formation_energy_with_spin_orbit_eV_per_atom": -0.225, "band_gap_with_spin_orbit_eV": 0.0, "states_at_fermi_level_with_spin_orbit_per_eV_per_atom": 0.62, "dimensions_of_bonding": 3, "is_polar": false, "nearest_neighbours_Å": {"Mg–Mg": 3.01, "La–Sb": 3.19}, "neighbours": {"La": "1 Sb at 3.19 Å and 12 Mg (4 at 3.48, 4 at 3.64 and 4 at 3.71 Å)", "Mg1": "8 Mg at 3.16 Å [cube]", "Mg2": "8 Mg (4 at 3.01 and 4 at 3.19 Å) and 4 La at 3.71 Å [icosahedron]", "Mg3": "10 Mg (7 at 3.16 to 3.19 and 3 at 3.65 Å) and 3 La at 3.48 Å", "Mg4": "9 Mg (3 at 3.01, 3 at 3.17 and 3 at 3.25 Å) and 3 La at 3.64 Å [icosahedron]", "Sb": "6 La at 3.19 Å [octahedron]"}, "lowest_mixture_of_other_formulas": [{"formula": "LaMg3", "space_group": "Fm-3m", "share_of_atoms": 0.473, "formation_energy_eV_per_atom": -0.152, "structure_is_from": "the Materials Project"}, {"formula": "La2Mg17", "space_group": "P6_3/mmc", "share_of_atoms": 0.461, "formation_energy_eV_per_atom": -0.093, "structure_is_from": "the Materials Project"}, {"formula": "LaSb", "space_group": "Fm-3m", "share_of_atoms": 0.067, "formation_energy_eV_per_atom": -1.534, "structure_is_from": "the Materials Project"}], "energy_above_that_mixture_meV_per_atom": -7}, "measured": ["Measured at 298 K: a = 14.713 Å (Wrubl et al., Inorganic Chemistry, 2015; COD 4344480). The relaxed volume is the same. In the measured cell, the relaxed fractional coordinates put every atom within 0.06 Å of its measured place.", "Measured: volume 26.54 Å³/atom (298 K, diffraction)."], "structure": {"cell": {"a": 14.712}, "sites": [["La", "24e", 0.2832, 0, 0], ["Mg", "4a", 0, 0, 0], ["Mg", "24d", 0, 0.25, 0.25], ["Mg", "32f", 0.1239, 0.1239, 0.1239], ["Mg", "32f", 0.328, 0.328, 0.328], ["Sb", "4b", 0.5, 0.5, 0.5]], "relaxed_in": "r²SCAN", "before_relaxation": {"source": "a measured one from the Crystallography Open Database", "space_group": "Fm-3m", "cell": {"a": 14.713}, "sites": [["La", "24e", 0.2827, 0, 0], ["Mg", "4a", 0, 0, 0], ["Mg", "24d", 0, 0.25, 0.25], ["Mg", "32f", 0.1216, 0.1216, 0.1216], ["Mg", "32f", 0.327, 0.327, 0.327], ["Sb", "4b", 0.5, 0.5, 0.5]]}}, "notes_on_the_results": {"notes": ["The relaxed crystal is itself among the listed phases, one from the Materials Project, and the Materials Project or the COD lists a sample in its space group.", "No lower state came from starting with parallel or opposed spins."]}, "run_times": {"relaxation_and_ground_state": ["r²SCAN single point, 2 runs (30 atoms): 19 s (4×4×4 k-mesh, light settings) and 28 s (16 k-points, spin-polarised) on 4 vCPUs (AMD EPYC).", "r²SCAN single point, 9 runs: from 8 s (30 atoms, 5×5×5 k-mesh) to 54 s (30 atoms, 4×4×4 k-mesh, spin-polarised, light settings) on 16 vCPUs (AMD EPYC), summing to 4.1 min.", "r²SCAN relaxation (30 atoms, 4×4×4 k-mesh, 4 steps): 12 s on 16 vCPUs (AMD EPYC).", "r²SCAN single point with band energies (30 atoms, 4×4×4 k-mesh, bands at 32 k-points): 23 s on 16 vCPUs (AMD EPYC).", "r²SCAN single point with density of states (30 atoms, 3×3×3 k-mesh, 6×6×6 k-mesh for the density of states): 9 s on 16 vCPUs (AMD EPYC).", "r²SCAN+SOC single point with density of states (30 atoms, 3×3×3 k-mesh, 6×6×6 k-mesh for the density of states): 35 s on 16 vCPUs (AMD EPYC).", "Together these used 90 vCPU-minutes."]}}